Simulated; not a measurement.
{"material": "amorphous As₂₈Ge₂₃Se₃₂S₁₇", "nominal_atomic_percent": {"As": 28.0, "Ge": 23.0, "S": 17.0, "Se": 32.0}, "how_its_cells_were_made": "A learned potential (a NEP) cooled 6 melts of about 100 atoms (starting temperature 1200 K) at 0.7 K/ps, under 0.3 GPa, and another, PET-MAD, annealed them. VASP, in r²SCAN+rVV10 without spin, then relaxed each glass's atoms and volume at 0 K. The melts were cooled under a load, which was chosen to bring six trial glasses near their measured densities. So fast a quench leaves more disorder than a real glass has, and the composition may really crystallise or unmix.", "cell": "Number 6 of 6. One cell's values scatter about the glass's.", "atoms_in_the_cell": {"As": 28, "Ge": 23, "S": 17, "Se": 32}, "structure": {"method": "A learned potential's quench, last relaxed in r²SCAN+rVV10 by our DFT code.", "cubic_cell_side_angstrom": 14.093, "positions_angstrom": {"As": [[4.49, 8.95, 13.28], [5.65, 10.72, 9.91], [2.82, 7.49, 0.37], [10.18, 10.25, 9.24], [11.59, 9.48, 7.36], [2.38, 12.86, 10.24], [4.96, 13.0, 0.07], [8.44, 3.45, 1.67], [8.08, 8.96, 9.38], [5.11, 7.19, 11.59], [12.02, 4.84, 13.73], [1.96, 1.15, 11.07], [6.12, 8.48, 1.02], [6.58, 11.1, 7.59], [8.92, 11.93, 7.97], [13.59, 12.78, 6.78], [0.82, 6.28, 10.35], [4.24, 13.17, 3.56], [10.62, 4.37, 7.03], [3.4, 11.81, 1.59], [1.37, 11.61, 5.56], [4.64, 6.69, 1.84], [12.14, 1.4, 12.77], [10.83, 4.49, 9.5], [13.52, 10.79, 8.31], [6.1, 13.94, 2.07], [11.66, 12.09, 5.42], [12.56, 5.23, 3.24]], "Ge": [[3.33, 8.0, 10.16], [11.81, 2.28, 6.75], [7.15, 2.92, 4.8], [4.81, 2.29, 12.82], [12.44, 5.97, 6.66], [12.46, 11.38, 1.94], [5.77, 1.62, 7.2], [9.73, 5.28, 0.6], [3.72, 7.62, 3.9], [3.48, 5.76, 12.85], [10.08, 1.62, 1.26], [12.82, 8.51, 13.17], [0.71, 5.57, 4.18], [13.99, 11.55, 12.86], [11.86, 14.0, 3.89], [3.96, 4.13, 4.67], [5.2, 10.35, 2.33], [9.39, 7.05, 11.74], [6.22, 1.08, 10.07], [10.0, 0.79, 9.26], [10.55, 8.89, 0.16], [13.09, 1.84, 8.84], [1.92, 0.77, 5.69]], "S": [[4.71, 4.2, 13.96], [0.05, 10.48, 0.78], [12.43, 10.49, 11.8], [12.88, 3.71, 10.03], [13.12, 13.51, 2.13], [1.4, 8.27, 11.3], [7.2, 8.96, 7.29], [5.59, 3.5, 3.3], [4.52, 9.64, 4.39], [2.56, 0.53, 3.47], [11.62, 6.78, 11.88], [8.66, 6.81, 9.62], [2.55, 6.36, 8.86], [12.04, 0.14, 9.95], [6.74, 0.77, 5.25], [8.91, 9.03, 12.61], [9.05, 3.68, 3.83]], "Se": [[0.46, 4.88, 6.45], [8.28, 5.26, 12.79], [13.34, 6.19, 1.15], [8.5, 13.18, 10.0], [10.17, 0.22, 13.41], [0.98, 9.61, 6.9], [4.02, 2.46, 10.52], [1.58, 4.64, 12.0], [10.24, 11.06, 1.15], [3.05, 12.87, 6.78], [3.55, 2.68, 6.52], [2.2, 4.12, 3.07], [1.33, 7.85, 3.87], [9.33, 2.77, 10.33], [11.78, 7.05, 4.65], [1.29, 1.49, 8.73], [9.98, 0.77, 6.88], [14.02, 13.95, 12.97], [3.7, 9.91, 8.79], [7.0, 3.77, 6.97], [12.89, 1.93, 4.67], [3.4, 0.77, 13.97], [6.95, 1.45, 12.58], [9.64, 7.31, 1.8], [4.39, 6.22, 5.7], [2.21, 11.48, 12.27], [12.69, 10.38, 4.06], [12.34, 2.51, 0.96], [7.11, 11.82, 2.62], [9.64, 0.2, 3.12], [4.79, 12.99, 10.55], [12.45, 7.52, 8.48]]}}, "density": {"method": "The volume that VASP's r²SCAN+rVV10 gave after the learned potential's quench.", "known_error": "It was about 4% under the measured density in 32 chalcogenide glasses and films.", "g_per_cm3": 4.06}, "thermal_conductivity": {"method": "Calculated by the harmonic theory of Allen and Feldman, in r²SCAN+rVV10 without spin, by our plane-wave PAW DFT code. That relaxed the cell's atoms again at its volume, to 0.003 eV/Å, and found its force constants by perturbation theory, at 300 eV and Γ. They were interpolated to 4×4×4 wavevectors, with the long-ranged forces of the Born charges. A mode's diffusivity sums its couplings to the others by the heat flux, and we gave that sum's delta function a Gaussian's standard deviation of 0.5 meV, which is four spacings of the lower half of the modes. The modes have Bose–Einstein statistics, and the structure is frozen at every temperature. Anharmonicity, the long free paths of sound waves, any electrons' heat and a film's interfaces are left out.", "known_error": "It usually reads low, and it failed its check on changes. For about 35 chalcogenide glasses and films at room temperature, it gave a median of about 0.75 of the measured value, and 0.6 to 1.15 for eight in ten. Most bulk selenides read about 0.7, as did Ge₂Sb₂Te₅, the best-measured film, while one laboratory's films and two Te-rich glasses mostly read high. It followed the changes among bulk Ge–Ga–Se glasses, but among like tellurides it did worse than assuming none. Other temperatures are unchecked, and many such glasses soften or crystallise below 600 K.", "at_300_k_w_per_m_k": 0.158, "along_x_y_and_z_at_300_k_w_per_m_k": [0.133, 0.195, 0.147], "by_temperature_w_per_m_k": {"100 K": 0.14, "150 K": 0.15, "200 K": 0.154, "250 K": 0.157, "300 K": 0.158, "400 K": 0.16, "500 K": 0.16, "600 K": 0.161}}, "dielectric_response": {"method": "Perturbation theory in r²SCAN+rVV10 by our DFT code, on one shifted k-point, with the ions' part from the harmonic modes at Γ. One soft mode can dominate that part in a cell.", "known_error": "These weren't checked against measurements, and defect levels in a quenched cell's gap can inflate them. In 99 chalcogenide cells the electronic constant was a median 6% above that of a method in VASP, and the static one 9%.", "electronic_dielectric_constant": 7.54, "static_dielectric_constant": 14.1, "mean_born_charges_e": {"As": 0.68, "Ge": 2.29, "S": -1.65, "Se": -1.36}}, "run_times": ["r²SCAN+rVV10 relaxation, perturbation theory with a field and Allen–Feldman sums in our DFT code (100 atoms): 1,104 s on 16 vCPUs (AMD EPYC)."]}